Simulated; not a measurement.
{"formula": "CuMgPdO4", "space_group": "Imma", "property": "relaxed structure and formation energy", "method": {"name": "r²SCAN+U (U = 3 eV on Cu)", "program": "dft", "known_error": "On oxides, oxysalts and halides of mono- and divalent Cu in our tests, each left out of the fit of its elements' energies, it missed measured formation enthalpies by 0.02 eV per atom on average. Its competing phases and elements may have used any of our builds. Put on one zero, their energies agreed within 0.13 meV per atom in nine of ten, but about one magnetic run in fifty ended in another state."}, "notes": ["A learned potential took the relaxation's first steps, and DFT finished it. No distortion of lower symmetry was looked for, except any that an order of spins or orbitals brings, so the crystal may be unstable against one.", "The hull is built from a list of measured and predicted phases of these elements, in the same method. Most of those were relaxed by a learned potential and then loosely by DFT, which in a few left the potential's cell as it was.", "The energies of the metals with a U, and of O₂, F₂ and Cl₂, each have a shift that is fitted to measured formation enthalpies.", "A label such as O1 counts that element's sites, in the structure's order.", "Our list of phases has no other structure of this formula, so none was compared.", "Its gap is called direct or indirect in the zone of the magnetic cell, which is twice as large as the crystal's primitive cell and folds its bands.", "In our tests on ten oxides and oxychlorides of divalent Cu, the gap in r²SCAN with a U missed measured ones by 0.4 eV on average, and was from 1.0 too narrow to 0.4 too wide.", "r²SCAN+U can choose the wrong magnetic order, or give one to a crystal that really has none.", "Where Cu is beyond divalent, the gap and the moments can be false: r²SCAN with a U gave both to LaCuO₃, whose films are paramagnetic metals (Wang et al., arXiv:2504.07369, 2025)."], "caution": "Some of these results are doubtful; see the notes after them.", "values": {"formation_energy_eV_per_atom": -1.35, "energy_above_hull_meV_per_atom": 23, "band_gap_eV": 1.07, "gap_is_direct": false, "least_direct_gap_eV": 1.26, "density_g_per_cm3": 5.56, "volume_Å3_per_atom": 11.03, "magnetic_order": "antiferromagnetic", "kind_of_order_is_decided_in_this_method": true, "net_moment_μB_per_formula_unit": 0.0, "dimensions_of_bonding": 3, "is_polar": false, "nearest_neighbours_Å": {"Cu–O": 1.98, "Mg–O": 1.98, "Pd–O": 2.0}, "neighbours": {"Cu": "6 O (4 at 1.98 and 2 at 2.39 Å) [CuO₆ octahedron, uneven bonds, angles 81 to 99°]", "Mg": "4 O (2 at 1.98 and 2 at 1.99 Å) [MgO₄ tetrahedron, angles 103 to 113°]", "Pd": "6 O (4 at 2.00 and 2 at 2.01 Å) [PdO₆ octahedron, angles 83 to 97°]", "O1": "2 Cu at 1.98 Å, 1 Mg at 1.98 Å and 1 Pd at 2.01 Å", "O2": "1 Mg at 1.99 Å, 2 Pd at 2.00 Å and 1 Cu at 2.39 Å"}, "shortest_distances_of_other_pairs_Å": {"Cu–Cu": 2.88, "Pd–Pd": 2.98, "Cu–Pd": 3.06, "Mg–Mg": 3.36, "Cu–Mg": 3.42, "Mg–Pd": 3.45}, "lowest_mixture_of_other_formulas": [{"formula": "Mg2PdO4", "space_group": "Cmmm", "share_of_atoms": 0.4, "formation_energy_eV_per_atom": -2.037, "structure_is_by_analogy": true}, {"formula": "CuO", "space_group": "C2/c", "share_of_atoms": 0.286, "formation_energy_eV_per_atom": -0.813, "structure_is_from": "the Materials Project"}, {"formula": "MgPd3O6", "space_group": "Cmmm", "share_of_atoms": 0.286, "formation_energy_eV_per_atom": -1.142, "structure_is_by_analogy": true}, {"formula": "O2", "share_of_atoms": 0.029}], "energy_above_that_mixture_meV_per_atom": 23}, "structure": {"cell": {"a": 5.764, "b": 5.964, "c": 8.981}, "sites": [["Cu", "4c", 0.25, 0.25, 0.25], ["Mg", "4e", 0, 0.25, 0.6542], ["Pd", "4a", 0, 0, 0], ["O", "8h", 0, 0.0267, 0.2232], ["O", "8i", 0.2308, 0.25, 0.9841]], "relaxed_in": "r²SCAN+U (U = 3 eV on Cu)", "before_relaxation": {"source": "a calculated one from the Alexandria database", "space_group": "Imma", "cell": {"a": 5.812, "b": 6.054, "c": 9.156}, "sites": [["Cu", "4c", 0.25, 0.25, 0.25], ["Mg", "4e", 0, 0.25, 0.6575], ["Pd", "4a", 0, 0, 0], ["O", "8h", 0, 0.0307, 0.2228], ["O", "8i", 0.232, 0.25, 0.9799]]}}, "notes_on_the_results": {"notes": ["Through its 6 O, Cu shares edges with 2 Cu and 4 Pd, and corners with 6 Mg. Through its 4 O, Mg shares corners with 6 Cu and 6 Pd. Through its 6 O, Pd shares edges with 4 Cu and 2 Pd, and corners with 6 Mg.", "The formation energy is relative to Cu's fitted energy, hcp Mg, fcc Pd (ferromagnetic in r²SCAN, unlike the real metal; the moments lower that metal by about 10 meV per Pd atom) and O₂'s fitted energy.", "Occupations of the d shells' natural orbitals, out of 1 for each spin, with U = 3 eV on Cu: Cu, majority 1.00 × 3, 0.99 × 2 and minority 1.00 × 2, 0.99 × 2, 0.34.", "The electrons with a U may settle in several states, and this is the lowest that a search found in this cell."]}, "run_times": {"relaxation_and_ground_state": ["The learned potential PET-MAD, first guess at the structure, which DFT may not use (14 atoms): 21 s on 4 vCPUs (Intel Xeon).", "r²SCAN+U single point, 8 runs: from 7 s (14 atoms, 5×5×5 k-mesh, light settings) to 22 s (28 atoms, 18 k-points, spin-polarised, light settings) on 4 vCPUs, summing to 2.0 min.", "r²SCAN+U single point, 11 runs (spin-polarised): from 10 s (14 atoms, 245 k-points) to 44 s (28 atoms, 192 k-points) on 16 vCPUs (AMD EPYC), summing to 3.6 min.", "r²SCAN+U search for the lowest filling of the orbitals, 2 runs (spin-polarised, light settings): 35 s (28 atoms, 8 k-points) and 43 s (14 atoms, 16 k-points) on 4 vCPUs.", "r²SCAN+U relaxation (14 atoms, 5×5×5 k-mesh, spin-polarised, 6 steps): 16 s on 16 vCPUs (AMD EPYC).", "r²SCAN+U single point with band energies, 3 runs (28 atoms, 192 k-points, spin-polarised): from 51 s (bands at 25 k-points) to 80 s (bands at 78 k-points) on 16 vCPUs (AMD EPYC), summing to 3.0 min.", "Together these used 2.1 vCPU-hours."]}}